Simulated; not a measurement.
{"formula": "Ti3Al", "space_group": "Pmmn", "property": "optical response and colour of a metal", "method": {"name": "r²SCAN", "program": "dft", "known_error": "In our tests on 21 metals, its reflectance near 633 nm missed the measured one by 4 percentage points in the median, but by 19 to 28 in copper, TiN and AuAl₂, and in an earlier test by 38 in VN."}, "notes": ["The spectrum is that of independent particles, without local fields or spin–orbit coupling. The free electrons' damping isn't calculated, but taken as 0.1 eV. The transitions between bands are smeared by 0.1 eV, and their lifetimes, which would smooth peaks and dips, are left out.", "A reflectance is a flat surface's at normal incidence, and the colour is that of its mirror reflection in daylight. They and ε are means over polarisations. The film is free-standing and has that mean ε, and the sunlight is AM1.5G. The sphere is far smaller than the wavelength, and a value for a range is a mean over photon energy.", "These are the figures of the magnetic order that is given, and can change much with that order. The plasma energy and colour can be far off if the moments are false.", "The lowest plasmon is taken as the first energy at which ε₁ rises through zero with an ε₂ under 2, or under 5 if that zero is sharp. The strongest peak of energy loss can lie far higher. Over 8 eV ε₁ often grazes zero, so the plasmon can be many eV wide, and another zero could have counted. Its energy hasn't been tested against measurement."], "caution": "The crystal's structure or ground state is in some doubt; see the notes after the results.", "values": {"unscreened_plasma_energy_of_free_electrons_eV": 2.3, "least_unscreened_plasma_energy_over_polarisations_eV": 1.86, "polarisation_of_plasmon_and_onset": "along b", "lowest_plasmon_eV": 16.66, "interband_onset_eV": null, "reflectance_percent": {"450 nm": 54, "550 nm": 54, "633 nm": 56, "650 nm": 56}, "permittivity_at_633_nm": {"ε1": 2.1, "ε2": 24}, "interband_ε2": {"0.5 eV": 67, "0.75 eV": 46, "1 eV": 39, "1.25 eV": 33, "1.5 eV": 27, "2 eV": 24, "3 eV": 16, "5 eV": 5.9}, "colour_CIELAB": {"L*": 79, "a*": 1, "b*": 0, "C*": 1}, "sunlight_absorbed_by_an_opaque_piece_percent": 43, "daylight_through_a_10_nm_film_percent": 20, "width_of_hyperbolic_range_eV": 0.0, "absorption_of_a_small_sphere_in_water_um2_per_um3": {"400 to 700 nm": 13, "700 to 1350 nm": 4.6}, "mean_interband_ε2_from_800_to_2500_nm": 40}, "structure": {"origin_choice": 2, "cell": {"a": 4.642, "b": 5.589, "c": 5.149}, "sites": [["Ti", "2a", 0.25, 0.25, 0.1387], ["Ti", "4e", 0.25, 0.0024, 0.6524], ["Al", "2b", 0.25, 0.75, 0.1644]], "relaxed_in": "r²SCAN", "starting_structure": "a calculated one from the Open Quantum Materials Database"}, "ground_state": {"method": "r²SCAN", "program": "dft", "energy_above_hull_meV_per_atom": 13, "magnetic_order": "antiferromagnetic"}, "notes_on_the_results": {"notes": ["The free electrons' plasma energy is 2.30 eV (2.1 along a, 2.8 along b and 1.9 along c). The plasmon is given for light polarised along b, where the crystal conducts best. That polarisation's ε₁ first rises through zero at 0.38 eV, but with an ε₂ of 50 that is too damped to count as a plasmon. The lowest zero that is sharp, or has little loss, is the plasmon at 16.66 eV.", "For light polarised along b, the ε₂ of the transitions between bands is already over 1 at 0.3 eV, the lowest energy that is looked at, so no onset is given. A clear window, in which it stays under 1 just above the plasmon, is looked for only where the plasmon lies under 5 eV.", "At 633 nm, by axis, ε is −0.66 + 25i along a, 8.0 + 23i along b and −0.93 + 25i along c. Depending on the polarisation, it reflects 58% along a, 52% along b and 58% along c, a contrast of 6 points.", "The absorption of a small sphere of it in water has no strong, clear peak between 0.5 and 5 eV, but rises to 87 μm² per μm³ by 5 eV. The sphere's plasmon needs ε₁ near −3.5 and a small ε₂.", "From 1.86 eV to 2.83 eV, ε₁ is negative for one polarisation and positive for another, and that is the widest of several such stretches. But to count as hyperbolic it has to be larger in size than ε₂ in both, and no such range is 0.05 eV wide. Within that stretch it comes nearest at 2.51 eV, where ε is −1.9 + 20i along a, 2.1 + 22i along b and −1.6 + 19i along c.", "The remaining notes are on the crystal's structure and ground state.", "The crystal lies 13 meV per atom above another structure of this formula, one from the Materials Project in space group P6_3/mmc.", "DFT often gives a metal weak moments that the real one lacks, so this one's may not be real."]}, "run_times": {"this_property": ["r²SCAN single point with independent-particle optics (8 atoms, 672 k-points, 71 empty bands, spin-polarised): 11 min on 16 vCPUs (AMD EPYC)."]}}